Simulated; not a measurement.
{"formula": "Mg3Pd2Al7", "space_group": "R-3m", "property": "plasma frequency and Fermi velocity", "method": {"name": "r²SCAN", "program": "The DFT code and BoltzTraP2 26.3.1", "known_error": "In our tests on 28 metals, its plasma frequencies missed the measured ones by 13% in the median and were mostly too high, most of all in the magnets Fe and FeSn, at 1.7 and 2.6 times the measured."}, "notes": ["BoltzTraP2 interpolated the bands from 6228 irreducible k-points. The sums over the Fermi surface are at 300 K, without spin–orbit coupling. The plasma frequency is Drude's, unscreened. All electrons are taken to have one mean free path λ, which isn't calculated. Correlations that make electrons heavier are left out."], "values": {"plasma_frequency_eV": 4.97, "rms_fermi_velocity_1e5_m_per_s": 6.56, "resistivity_times_mean_free_path_1e-16_ohm_m2": 14.0, "lowest_plasma_frequency_eV": 3.54, "highest_plasma_frequency_eV": 5.55, "resistivity_times_mean_free_path_along_best_axis_1e-16_ohm_m2": 11.5, "resistivity_times_mean_free_path_along_worst_axis_1e-16_ohm_m2": 25.1}, "structure": {"cell": {"a": 5.348, "c": 25.394}, "sites": [["Mg", "3a", 0, 0, 0], ["Mg", "6c", 0, 0, 0.1446], ["Pd", "6c", 0, 0, 0.334], ["Al", "3b", 0, 0, 0.5], ["Al", "18h", 0.1651, 0.8349, 0.2523]], "relaxed_in": "r²SCAN", "starting_structure": "a calculated one from the Alexandria database"}, "ground_state": {"method": "r²SCAN", "program": "dft", "energy_above_hull_meV_per_atom": 92, "magnetic_order": "none"}, "notes_on_the_results": {"notes": ["The plasma frequency is 5.55 eV in the ab plane and 3.54 along c, with a root mean square of 4.97. On their own k-mesh, these sums have 0.38 states per eV and atom at the Fermi level.", "The resistivity times λ is 11.5 × 10⁻¹⁶ Ω m² in the ab plane and 25.1 along c, with a harmonic mean of 14.0."]}, "run_times": {"this_property": ["r²SCAN single point with band energies (12 atoms, 256 k-points, bands at 48 k-points): 15 s on 4 vCPUs (Intel Xeon).", "r²SCAN single point with band energies, 14 runs (12 atoms, 256 k-points): from 7 s (bands at 132 k-points) to 49 s (bands at 1,064 k-points) on 16 vCPUs, summing to 3.6 min.", "BoltzTraP2, band interpolation and Boltzmann transport, 5 runs (12 atoms, 7 bands): from 7 s (48 irreducible k-points) to 41 s (2,128 irreducible k-points) on 4 vCPUs (AMD EPYC), summing to 87 s.", "BoltzTraP2, band interpolation and Boltzmann transport (12 atoms, 7 bands, 6,228 irreducible k-points): 2.9 min on 32 vCPUs (AMD EPYC).", "Together these used 2.6 vCPU-hours."]}}